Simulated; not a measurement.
{"formula": "HgSe", "space_group": "Fm-3m", "property": "plasma frequency and Fermi velocity", "method": {"name": "r²SCAN", "program": "The DFT code and BoltzTraP2 26.3.1", "known_error": "In our tests on 28 metals, its plasma frequencies missed the measured ones by 13% in the median and were mostly too high, most of all in the magnets Fe and FeSn, at 1.7 and 2.6 times the measured."}, "notes": ["BoltzTraP2 interpolated the bands from 145 irreducible k-points. The sums over the Fermi surface are at 300 K, without spin–orbit coupling. The plasma frequency is Drude's, unscreened. All electrons are taken to have one mean free path λ, which isn't calculated. Correlations that make electrons heavier are left out.", "The remaining notes are on the crystal's structure and ground state.", "A real form can lie above another if it is made at high pressure or temperature. DFT can also misrank two forms, as r²SCAN puts rutile above anatase, and hcp Co above bcc."], "values": {"plasma_frequency_eV": 5.2, "rms_fermi_velocity_1e5_m_per_s": 6.47, "resistivity_times_mean_free_path_1e-16_ohm_m2": 13.7}, "structure": {"cell": {"a": 5.738}, "sites": [["Hg", "4a", 0, 0, 0], ["Se", "4b", 0.5, 0.5, 0.5]], "relaxed_in": "r²SCAN", "starting_structure": "a calculated one from the Materials Project"}, "ground_state": {"method": "r²SCAN", "program": "dft", "energy_above_hull_meV_per_atom": 144, "magnetic_order": "none"}, "notes_on_the_results": {"notes": ["The remaining notes are on the crystal's structure and ground state.", "The crystal lies 144 meV per atom above another structure of this formula, one from the Materials Project in space group P3_221."]}, "run_times": {"this_property": ["r²SCAN single point with band energies, 3 runs (2 atoms, 1,024 k-points): from 4 s (bands at 72 k-points) to 7 s (bands at 320 k-points) on 4 vCPUs (Intel Xeon), summing to 16 s.", "BoltzTraP2, band interpolation and Boltzmann transport, 2 runs (2 atoms, 3 bands): 7 s (72 irreducible k-points) and 7 s (145 irreducible k-points) on 4 vCPUs (Intel Xeon).", "Together these used 2.0 vCPU-minutes."]}}